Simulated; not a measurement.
{"formula": "Cu2CdGeTe3Se", "space_group": "Cm", "property": "Pockels effect", "method": {"name": "r²SCAN perturbation theory for χ⁽²⁾, the Raman tensors and the Born charges, and r²SCAN+rVV10 finite displacements for the vibrations at Γ, in a clamped cell at 0 K and at low optical frequency", "program": "The DFT code, with our own scripts for combining those by Veithen, Gonze and Ghosez's formula", "known_error": "The error of these figures isn't known, since our tests against measurement counted no such run."}, "notes": ["Copper's filled 3d levels lie too high in r²SCAN, which often makes the gap far too narrow, so the electrons' response may be several times too large.", "The remaining notes are on the crystal's structure and ground state.", "r²SCAN+rVV10 puts Cu's and Ag's filled d levels too high, so such a compound's gap is typically 0.6 to 1.1 eV too narrow, and can close.", "With spin–orbit coupling a gap in r²SCAN+rVV10 is usually too narrow, so it needn't be nearer the real one than the gap without."], "caution": "Some of these results are doubtful; see the notes after them.", "values": {"largest_r_pm_per_V": null, "largest_n3r_pm_per_V": null, "largest_n3r_over_the_permittivity_along_the_field_pm_per_V": null}, "structure": {"cell": {"a": 8.552, "b": 8.569, "c": 7.204, "beta": 125.82}, "sites": [["Cu", "4b", 0, 0.2371, 0], ["Cd", "2a", 0.4844, 0, 0.4763], ["Ge", "2a", 0.0068, 0, 0.4819], ["Te", "2a", 0.628, 0, 0.2081], ["Te", "4b", 0.1345, 0.2369, 0.7635], ["Se", "2a", 0.0988, 0, 0.2198]], "relaxed_in": "r²SCAN+rVV10", "starting_structure": "a calculated one from the Open Quantum Materials Database"}, "ground_state": {"method": "r²SCAN+rVV10", "program": "dft", "energy_above_hull_meV_per_atom": 25, "magnetic_order": "none"}, "notes_on_the_results": {"notes": ["This run failed a check, so its figures are only in these notes, as calculated, and aren't given as values. In r²SCAN+rVV10 the gap is only 0.11 eV, under our limit of 0.3 eV, below which a response of third order may be far off. In r²SCAN+rVV10 the least direct gap is only 0.17 eV, under our limit of 0.7 eV, below which a response of third order depends strongly on the gap, and may not be converged. In r²SCAN+rVV10 the least direct gap is only 0.17 eV, under our limit of 0.3 eV, below which the response to a field may not be converged.", "The electrons' response keeps r²SCAN's own gap, which is about 0.1 eV on its k-mesh, though a mesh can miss the band edges. The cell is clamped, as above its acoustic resonances, so the part that a piezoelectric strain adds is left out.", "r in pm/V, with its electrons' and its ions' parts in brackets, and x along a, y along b and z normal to both: r₁₃ = +24.8 (+24.1, +0.73), r₅₁ = +19.2 (+20.7, −1.50), r₃₃ = +18.4 (+17.9, +0.46), r₄₂ = −10.4 (−10.1, −0.28), r₅₃ = +10.3 (+9.62, +0.73), r₂₃ = −10.0 (−11.4, +1.40), and the other independent entries are smaller.", "The largest coefficient for any polarisation of the light and direction of the field is 41.8 pm/V, for light polarised at θ = 48° from z and φ = 0° from x, and a field at θ = 40° from z and φ = 0° from x. The clamped permittivity along that field is 16.8.", "Of that coefficient, taken as positive, the electrons give +41.8 pm/V and the ions +0.02. The ions' largest parts come from the vibrations at 134 cm⁻¹ (−0.98 pm/V, with its kinetic energy 48% on Te, 32% on Cd and 19% on Cu), 218 cm⁻¹ (−0.91 pm/V, with 66% on Ge, 20% on Te and 13% on Se) and 43 cm⁻¹ (+0.68 pm/V, with 38% on Te, 32% on Cd and 20% on Cu).", "The electrons' refractive index n at low frequency is 3.700 for light polarised along a; 3.756 along b; 3.986 at θ = 1° from z and φ = 180° from x (x lies along a, and z is normal to a and b). A field E changes the refractive index n by −n³rE/2.", "The product n³r reaches 2355 pm/V, for about the same light and field as r.", "The ratio of n³r to the clamped permittivity along the field reaches 141 pm/V, for about the same light and field as r.", "Spin–orbit coupling, which this response leaves out, closes the crystal's calculated gap, and if it closes the real one these values don't hold."]}, "run_times": {"this_property": ["r²SCAN DFPT Raman tensors and χ⁽²⁾ with their ground state (8 atoms, 4×4×4 k-mesh, 800-point k-mesh for the density and further k-points of its own for the field's response): 65 min on 16 vCPUs (AMD EPYC).", "r²SCAN+rVV10 finite-difference Γ-point phonons with their ground state (8 atoms, 180 k-points): 4.0 min on 16 vCPUs (AMD EPYC).", "r²SCAN DFPT permittivity and Born charges with their ground state (8 atoms, 180 k-points, 1,100-point k-mesh for the density and further k-points of its own for the field's response): 5.0 min on 16 vCPUs (AMD EPYC).", "Together these used 20 vCPU-hours."]}}